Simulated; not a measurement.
{"formula": "BaThBr6", "space_group": "Pmma", "property": "lattice thermal conductivity", "of": {"temperature_K": 300}, "method": {"name": "the phonons' Boltzmann equation with three-phonon, four-phonon and isotope scattering, and wave-like tunnelling between branches, on forces from r²SCAN+rVV10", "program": "The DFT code, phono3py 4.13 and FourPhonon 1.3, with our own scripts for the force constants", "known_error": "In our test of r²SCAN+rVV10 near 300 K on 14 crystals of layers or chains, and none of molecules, it was typically a factor of 1.4 from the measured value, and mostly too high."}, "notes": ["The crystal is taken as perfectly ordered, and any mixing of its elements on one kind of site, as in a solid solution, would usually lower the conductivity, and greatly if their masses differ widely.", "The conductivity is a mean over directions, for the perfect lattice as it is at 0 K, whether or not that survives to this temperature.", "The force constants were fitted to the forces in 86 randomly displaced supercells, with Born charges found by perturbation theory with r²SCAN.", "The strongest bonds set the cubic forces' share, which says little of a loosely held atom.", "The carriers' medians are weighted by the heat that each mode carries, and that of the free path needn't be the product of the other two. These medians follow whichever modes still carry the heat, so more scattering can raise them.", "Branches are counted from the lowest at each wavevector.", "The phonons' mesh has 455 wavevectors, and a listed mode's share of the heat is that of all its equivalent wavevectors together. The modes nearest Γ also stand for the longer waves that the mesh misses, so their shares, and those of the lowest frequencies, depend on the mesh.", "Tunnelling between branches is in the conductivity, and is left out of the shares of the heat and of the medians.", "An element's sites are numbered in the order in which the structure lists them.", "Wavevectors q are in the reciprocal axes of the conventional cell.", "The vibrations are calculated without spin–orbit coupling, which can shift them with such heavy atoms.", "The remaining notes are on the crystal's structure and ground state.", "The gap of a halide in r²SCAN+rVV10 is typically 25 to 35% too narrow, by our tests.", "With spin–orbit coupling a gap in r²SCAN+rVV10 is usually too narrow, so it needn't be nearer the real one than the gap without."], "caution": "Some of these results are doubtful; see the notes after them.", "structure": {"cell": {"a": 9.434, "b": 4.545, "c": 11.584}, "sites": [["Ba", "2e", 0.25, 0, 0.2472], ["Th", "2f", 0.25, 0.5, 0.7682], ["Br", "2e", 0.25, 0, 0.5899], ["Br", "2f", 0.25, 0.5, 0.0405], ["Br", "4i", 0.0717, 0, 0.8622], ["Br", "4j", 0.0366, 0.5, 0.3497]], "relaxed_in": "r²SCAN+rVV10", "starting_structure": "a calculated one from the Materials Project"}, "values": {"conductivity_W_per_m_K": 0.94, "conductivity_by_axis_W_per_m_K": {"a": 1.3, "b": null, "c": null}, "isotopically_pure_conductivity_W_per_m_K": 0.94, "conductivity_in_100_nm_grains_W_per_m_K": 0.75, "frequency_below_which_heat_is_carried_in_100_nm_grains_cm-1": {"50%": 30, "90%": 100}, "percent_of_heat_by_the_lowest_three_branches_in_100_nm_grains": 61, "lattice_thermal_diffusivity_mm2_per_s": 0.73, "isochoric_heat_capacity_MJ_per_m3_K": 1.3, "heat_carriers": {"median_free_path_nm": 21, "median_speed_km_per_s": 1.5, "median_lifetime_ps": 11, "percent_of_heat_capacity_that_carries_half_the_heat": 0.76}, "frequency_below_which_heat_is_carried_cm-1": {"50%": 24, "90%": 86}, "percent_of_heat_by_frequency_cm-1": {"0 to 20": 40, "20 to 40": 36, "40 to 60": 7, "60 to 80": 5, "80 to 100": 4, "100 to 120": 3, "over 120": 4}, "percent_of_heat_by_branch": {"1": 24, "2": 22, "3": 23, "4": 6, "5": 3, "6": 2, "7 to 48": 19}, "modes_that_carry_the_most_heat": [{"branch": 3, "at": "q = (1/7, 0, 0)", "equivalent_wavevectors": 2, "frequency_cm-1": 17, "speed_km_per_s": 3.3, "lifetime_ps": 43, "percent_of_heat": 3.6}, {"branch": 3, "at": "q = (1/7, 0, 1/5)", "equivalent_wavevectors": 4, "frequency_cm-1": 19, "speed_km_per_s": 2.7, "lifetime_ps": 29, "percent_of_heat": 3.2}, {"branch": 3, "at": "q = (1/7, 1/13, 1/5)", "equivalent_wavevectors": 8, "frequency_cm-1": 27, "speed_km_per_s": 2.8, "lifetime_ps": 12, "percent_of_heat": 2.7}, {"branch": 3, "at": "q = (1/7, 1/13, 0)", "equivalent_wavevectors": 4, "frequency_cm-1": 26, "speed_km_per_s": 3.2, "lifetime_ps": 14, "percent_of_heat": 2.2}, {"branch": 3, "at": "q = (0, 1/13, 0)", "equivalent_wavevectors": 2, "frequency_cm-1": 18, "speed_km_per_s": 3.1, "lifetime_ps": 24, "percent_of_heat": 2.1}, {"branch": 3, "at": "q = (0, 1/13, 1/5)", "equivalent_wavevectors": 4, "frequency_cm-1": 21, "speed_km_per_s": 2.5, "lifetime_ps": 21, "percent_of_heat": 2.0}, {"branch": 1, "at": "q = (1/7, 0, 0)", "equivalent_wavevectors": 2, "frequency_cm-1": 6, "speed_km_per_s": 1.3, "lifetime_ps": 150, "percent_of_heat": 2.0}, {"branch": 2, "at": "q = (1/7, 1/13, 1/5)", "equivalent_wavevectors": 8, "frequency_cm-1": 16, "speed_km_per_s": 1.6, "lifetime_ps": 27, "percent_of_heat": 1.9}], "heat_capacity_weighted_anharmonic_linewidth_percent_of_frequency": 4.2, "cubic_forces_at_classical_thermal_displacements_percent_of_harmonic": 18, "four_phonon_percent_of_heat_carrying_phonons_scattering": 6, "tunnelling_percent_of_conductivity": 19}, "ground_state": {"method": "r²SCAN+rVV10", "program": "dft", "energy_above_hull_meV_per_atom": 45, "magnetic_order": "none"}, "notes_on_the_results": {"notes": ["The lowest value by direction isn't settled, since much of it is tunnelling between modes, which this method overestimates across weakly bound layers or chains. So only the highest counts as a value.", "The conductivity would be 5% higher without four-phonon scattering, and unchanged in the relaxation-time approximation.", "Our own correction for the longest sound waves, which phono3py's mesh samples poorly, gives 12% of the conductivity.", "The grains' walls are taken to scatter every phonon. The conductivity in grains includes 0.18 W/(m K) of tunnelling, which was calculated again with the walls' scattering added to the modes' widths.", "Tunnelling isn't calculated again for the mean values without four-phonon scattering and with one isotope of each element, but is held at 0.18 W/(m K).", "By the fitted force constants, the lowest optical mode at Γ is 26 cm⁻¹, moving the atoms mostly along a, with 51% of its kinetic energy on Br (22% on Br4 and 16% on Br3), 31% on Th and 18% on Ba; and the lowest mode of the waves that double the cell, at q = (0, 0, 1/2), is 10 cm⁻¹, moving the atoms mostly along a, with 56% of its kinetic energy on Br (19% on Br3 and 18% on Br4), 28% on Th and 16% on Ba. Under 40 cm⁻¹ the fit can be off by tens of cm⁻¹, and can hide a weak instability. A mode can be low because its atoms are heavy, so these shares needn't show which atom is held most loosely.", "At 300 K its phonons are strongly damped. Heat then also shifts their frequencies, which is left out, and can change the value by a third or more.", "A separate calculation of its harmonic spectrum, by frozen waves, found no imaginary mode at its own wavevectors."]}, "run_times": {"this_property": ["Drawing of randomly displaced supercells: 1 s on 4 vCPUs (AMD EPYC).", "r²SCAN+rVV10 single point, 84 runs: from 8 s (80 atoms, 1 k-point) to 26 s (80 atoms, 4 k-points) on 16 vCPUs (AMD EPYC), summing to 20 min.", "r²SCAN+rVV10 single point, 6 runs (48 atoms, 2 k-points): 26 to 27 s each on 4 vCPUs (AMD EPYC), summing to 2.7 min.", "r²SCAN DFPT permittivity and Born charges with their ground state (16 atoms, 20 k-points, further k-points of its own for the field's response): 22 s on 16 vCPUs (AMD EPYC).", "phono3py and FourPhonon, phonon Boltzmann transport with three-phonon scattering and randomly sampled four-phonon processes, after a fit of force constants to given forces (16 atoms, 455 three-phonon q-points): 2.9 min on 16 vCPUs (AMD EPYC).", "Together these used 6.5 vCPU-hours."]}}